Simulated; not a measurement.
{"formula": "C10H12Cl2O4", "space_group": "P2_1/c", "property": "relaxed structure and formation energy", "method": {"name": "r²SCAN+rVV10", "program": "dft", "known_error": "On molecular and organic crystals with hydrogen in our tests, none with a Hubbard U, it put 14 formation energies 0.1 eV per atom below their measured enthalpies, and made volumes 5% too small, on average. Its competing phases and elements may have used any of our builds. Put on one zero, their energies agreed within 0.13 meV per atom in nine of ten, but about one magnetic run in fifty ended in another state."}, "notes": ["The hull is built from a list of measured and predicted phases of these elements, in the same method. Most of those were relaxed by a learned potential and then loosely by DFT, which in a few left the potential's cell as it was.", "The formation energy leaves out zero-point energy, which matters with so much hydrogen.", "The cohesive energy is relative to free atoms, and not to free molecules.", "An organic compound can lie far above the hull and still keep, since its bonds change only over high barriers.", "The groups are judged by their atoms' distances, and leave out bonds to metals.", "A label such as C1 counts that element's sites, in the structure's order.", "The formation energy is relative to graphite, H₂ molecules, O₂ molecules and Cl₂ molecules.", "Our list of phases has no other structure of this formula, so none was compared.", "In a crystal of molecules, the gap in r²SCAN+rVV10 was typically 35 to 45% narrower than by G₀W₀ in our tests."], "structure": {"cell": {"a": 13.525, "b": 5.362, "c": 7.751, "beta": 98.11}, "sites": [["C", "4e", 0.0134, 0.1179, 0.0415], ["C", "4e", 0.0917, 0.1602, 0.1665], ["C", "4e", 0.1648, 0.5269, 0.7408], ["C", "4e", 0.3105, 0.5854, 0.942], ["C", "4e", 0.3589, 0.0279, 0.6089], ["H", "4e", 0.0344, 0.7747, 0.5014], ["H", "4e", 0.1048, 0.1526, 0.7173], ["H", "4e", 0.2786, 0.7655, 0.9692], ["H", "4e", 0.3055, 0.0708, 0.6971], ["H", "4e", 0.3638, 0.6111, 0.8502], ["H", "4e", 0.4169, 0.5955, 0.172], ["O", "4e", 0.1679, 0.7463, 0.7013], ["O", "4e", 0.2323, 0.0782, 0.3642], ["Cl", "4e", 0.4212, 0.1833, 0.0708]], "relaxed_in": "r²SCAN+rVV10", "before_relaxation": {"source": "a measured one from the Crystallography Open Database", "space_group": "P2_1/c", "cell": {"a": 13.841, "b": 5.416, "c": 8.099, "beta": 101.05}, "sites": [["C", "4e", 0.0131, 0.117, 0.0421], ["C", "4e", 0.09, 0.1604, 0.1634], ["C", "4e", 0.1655, 0.5221, 0.7338], ["C", "4e", 0.3089, 0.581, 0.9381], ["C", "4e", 0.3575, 0.033, 0.6006], ["H", "4e", 0.019, 0.74, 0.479], ["H", "4e", 0.0972, 0.1773, 0.7087], ["H", "4e", 0.2827, 0.7381, 0.9578], ["H", "4e", 0.309, 0.066, 0.6664], ["H", "4e", 0.3555, 0.5994, 0.8669], ["H", "4e", 0.4046, 0.58, 0.1589], ["O", "4e", 0.1701, 0.7351, 0.6921], ["O", "4e", 0.2315, 0.0795, 0.3589], ["Cl", "4e", 0.4203, 0.1849, 0.0676]]}}, "values": {"formation_energy_eV_per_atom": -0.356, "energy_above_hull_meV_per_atom": 247, "cohesive_energy_eV_per_atom": 4.61, "band_gap_eV": 2.76, "gap_is_direct": true, "least_direct_gap_eV": 2.76, "density_g_per_cm3": 1.59, "volume_Å3_per_atom": 9.94, "magnetic_order": "none", "covalent_groups_of_non_metals_per_formula_unit": {"C10H12Cl2O4": 1}, "dimensions_of_bonding": 0, "is_polar": false, "nearest_neighbours_Å": {"C–H": 1.08, "C–O": 1.22, "C–Cl": 1.81}, "neighbours": {"C1 and C2": "1 H at 1.08 Å and 2 C at 1.35 to 1.47 Å (C–C–C 126°)", "C3": "2 O at 1.22 and 1.35 Å and 1 C at 1.47 Å", "C4": "2 H at 1.09 Å (109° apart), 1 O at 1.44 Å and 1 C at 1.49 Å (O–C–C 109°)", "C5": "2 H at 1.09 Å (110° apart), 1 C at 1.49 Å and 1 Cl at 1.81 Å (C–C–Cl 111°)", "H1, H2, H3, H4, H5 and H6": "1 C at 1.08 to 1.09 Å", "O1": "1 C at 1.22 Å", "O2": "2 C at 1.35 and 1.44 Å (115° apart)", "Cl": "1 C at 1.81 Å"}, "lowest_mixture_of_other_formulas": [{"formula": "(H3O)Cl·2H2O", "space_group": "Cc", "share_of_atoms": 0.393, "formation_energy_eV_per_atom": -1.036, "structure_is_from": "the Materials Project"}, {"formula": "C", "share_of_atoms": 0.339}, {"formula": "(H3O)Cl", "space_group": "R3m", "share_of_atoms": 0.179, "formation_energy_eV_per_atom": -0.969, "structure_is_from": "the Materials Project"}, {"formula": "CH4", "space_group": "I-43m", "share_of_atoms": 0.089, "formation_energy_eV_per_atom": -0.258, "structure_is_from": "the Materials Project"}], "energy_above_that_mixture_meV_per_atom": 247}, "measured": ["Measured at 203 K: a = 13.841 Å, b = 5.416 Å, c = 8.099 Å and β = 101.05° (Journal of the American Chemical Society, 2002; COD 4114974). The relaxed volume is 6.6% smaller. In the measured cell, the relaxed fractional coordinates put every atom but H within 0.11 Å of its measured place, and every H within 0.32 Å. A measured place of H is often rough, above all where it was found with X-rays, which hardly see H and put it too near the atom that it is bonded to."], "notes_on_the_results": {"notes": ["DFT reaches this structure both by itself and after a learned potential has taken the relaxation's first steps. No distortion of lower symmetry was looked for, except any that an order of spins or orbitals brings, so the crystal may be unstable against one.", "Its volume ends 7% smaller than in the measured structure from which it began. The calculation leaves out thermal and zero-point expansion.", "The strongest bonds, judged by their lengths, form separate C₁₀H₁₂O₄Cl₂ groups, and the shortest contact between those is H–H at 2.28 Å. Between atoms other than H it is C–O at 3.11 Å.", "No moments survive from a start with parallel spins.", "The band gap is direct, at the zone-boundary point k = (0.5, 0, 0). The valence bands are as high at Γ, to within 0.01 eV. Here k is in the reciprocal axes of the conventional cell."]}, "run_times": {"relaxation_and_ground_state": ["The learned potential PET-MAD, first guess at the structure, which DFT may not use (56 atoms): 25 s on 4 vCPUs (AMD EPYC).", "r²SCAN+rVV10 single point, 2 runs (56 atoms, 18 k-points, spin-polarised): 9 to 12 s each on 16 vCPUs (AMD EPYC).", "r²SCAN+rVV10 relaxation, 5 runs (56 atoms): from 7 s (18 k-points, 2 steps) to 29 s (18 k-points, 16 steps) on 16 vCPUs (AMD EPYC), summing to 86 s.", "r²SCAN+rVV10 single point with band energies, 2 runs (56 atoms, 18 k-points): 10 s (bands at 22 k-points) and 39 s (bands at 72 k-points) on 16 vCPUs (AMD EPYC).", "Together these used 43 vCPU-minutes."]}}